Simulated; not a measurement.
{"formula": "Gd2ZnGa3", "space_group": "Cm", "property": "orbital make-up of the electronic states", "method": {"name": "r²SCAN, with Löwdin's projections of the states", "program": "our DFT code", "known_error": "In our tests on 61 crystals, our DFT code and VASP agreed within 0.05 eV on a centre and 1 point on a share nine times in ten, but another choice of orbitals often changes a share by 10 to 60% of itself, and typically moves a centre by 0.1 eV, or by 0.3 for an early metal's d and 0.7 for a metal's p."}, "notes": ["Our DFT code projects the states on free atoms' orbitals, made orthogonal by Löwdin's method, and our own script averages over energy, so counts and shares are approximate.", "A shell's centre is the mean energy of the middle 80% of its filled states, over all its element's atoms, and its marks are the means around their 10% and 90% points. Its count includes its share of the bonds, so a formally empty shell has one too.", "In our tests against measurement (in arXiv:1505.05245 and arXiv:2007.11150), r²SCAN put the d states of Zn and Cd 1.6 to 3.2 eV too high.", "r²SCAN puts Gd's filled 4f states about 3 eV too high, and its empty ones too low.", "Energies are from the Fermi level, and states are counted down to −12 eV, or −17 for Gd 5d, Zn 3d, Ga 4s and Ga 4p. A shell may have gaps between its marks, so its centre is a mean and needn't be a level. Weight in a distant band can pull a mark far out, and the centre too.", "Densities of states are of both spins, and are converged to about 5%, except beside narrow peaks and in dips. Those at the Fermi level are averaged over about 0.1 eV, so beside a steep edge they take in its tail.", "The rest of the states lies in shells that aren't named, such as most elements' outer s, or in no orbital, as between the atoms. Most metals' empty p shells aren't projected on, so their neighbours' counts and shares take in part of that weight.", "The d shell of Gd is wide enough to take in part of the neighbours' states, so its weight in the filled states and at the Fermi level can be too high.", "These states are calculated without spin–orbit coupling, which would split Gd 4f.", "The remaining notes are on the crystal's structure and ground state.", "r²SCAN can choose the wrong magnetic order in a metal."], "values": {"filled_shells": {"Gd 5d": {"electrons_per_atom": 2.3, "centre_eV": -2.39, "lower_mark_eV": -6.9, "upper_mark_eV": -0.5}, "Gd 4f": {"electrons_per_atom": 7.0, "centre_eV": -5.48, "lower_mark_eV": -5.5, "upper_mark_eV": -5.4}, "Zn 3d": {"electrons_per_atom": 9.9, "centre_eV": -7.63, "lower_mark_eV": -7.9, "upper_mark_eV": -7.3}, "Ga 4s": {"electrons_per_atom": 1.1, "centre_eV": -6.91, "lower_mark_eV": -9.2, "upper_mark_eV": -3.2}, "Ga 4p": {"electrons_per_atom": 2.4, "centre_eV": -2.88, "lower_mark_eV": -7.1, "upper_mark_eV": -0.9}}, "states_at_the_fermi_level_per_eV_per_atom": 0.23, "mean_states_per_eV_per_atom_in_ranges_from_the_fermi_level": {"−1.5 to 0 eV": 0.46, "−0.3 to 0 eV": 0.26, "0 to 0.3 eV": 0.25, "0 to 1.5 eV": 0.62}, "shares_at_the_fermi_level_percent": {"Gd 5d": 57, "Ga 4p": 29, "Ga 4s": 3, "Gd 4f": 3, "Zn 3d": 1, "the rest": 7}, "states_at_the_fermi_level_per_eV_per_atom_of_its_element": {"Gd 5d": 0.38, "Gd 4f": 0.02, "Zn 3d": 0.008, "Ga 4s": 0.014, "Ga 4p": 0.13}}, "structure": {"cell": {"a": 10.523, "b": 4.371, "c": 7.265, "beta": 133.5}, "sites": [["Gd", "2a", 0, 0, 0], ["Gd", "2a", 0.0827, 0, 0.5836], ["Zn", "2a", 0.3746, 0, 0.1801], ["Ga", "2a", 0.3792, 0, 0.5795], ["Ga", "2a", 0.6998, 0, 0.4039], ["Ga", "2a", 0.7066, 0, 1.0049]], "relaxed_in": "r²SCAN", "starting_structure": "a calculated one, made by putting other elements into a structure from the Materials Project or the Crystallography Open Database and relaxing it with the learned potential PET-OMat"}, "ground_state": {"method": "r²SCAN", "program": "our DFT code", "energy_above_hull_meV_per_atom": 16, "magnetic_order": "ferromagnetic"}, "notes_on_the_results": {"notes": ["Within 1.5 eV of the Fermi level the density of states, per eV and atom and averaged over about 0.1 eV, is highest (3.05) at the upper end of that range. Within 1.5 eV of the Fermi level it is lowest (0.22) at +0.05 eV."]}, "run_times": {"this_property": ["Our DFT code, r²SCAN single point with density of states (6 atoms, 9×9×9 k-mesh, 17×17×17 k-mesh for the density of states, spin-polarised): 3.4 min on 16 vCPUs (Intel Xeon)."]}}